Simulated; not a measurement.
{"property": "XPS core-level shifts at a defect", "host": "rock-salt MgO", "formula": "MgO", "space_group": "Fm-3m", "defect": "B on a site of Mg next to Ga on a site of Mg", "symbol": "B_Mg–Ga_Mg(0)", "charge": 0, "series": ["Core-level shifts of B in rock-salt MgO", "Core-level shifts of Ga in rock-salt MgO", "Core-level shifts of the host's atoms around a guest on a site of Mg next to Ga on a site of Mg in rock-salt MgO"], "method": "Every value is calculated by DFT, and not measured, in the plane-wave PAW program VASP 6.6.1. The cell has 160 sites, on a lattice from r²SCAN in our DFT code, with one mean-value k-point, a cutoff of 410 eV, a finer grid for the density than usual and the PAW files B_GW, Ga_d_GW, Mg_GW and O. The start is the lowest state of this charge in an earlier search of many sites, shapes and spins, in r²SCAN and HSE06. Its relaxation is in the meta-GGA r²SCAN, as a closed shell. That state's bonds, charges and core levels are used to choose at most three atoms, within 5.5 Å of the defect. On that structure, r²SCAN, the screened hybrid HSE06 and the GGA PBEsol give each one's binding energy as the difference of two total energies (ΔSCF), without and with a whole core hole. Its electron leaves the cell, the valence electrons relax, and the atoms and the other core electrons are held. The hole has no spin, and there is no spin–orbit coupling. Such an energy holds a constant of the PAW file, so only its shift is given, from a reference in the same supercell. Our own code aligns each cell with the perfect one by its far atoms' core levels, and takes out the potential of a charged defect's images, as Kumagai and Oba's point charges (Phys. Rev. B 89, 195205) in the crystal's calculated static permittivity. Bader charges are from critic2, with the smooth valence density summed in the whole density's basins, so they can differ from all-electron ones. The warm-ups start from neutral atoms' density, which in a charged cell draws a harmless warning from VASP's mixer (BRMIX).", "definitions": "A positive shift is to a higher binding energy. It's that between two peaks of one sample, with one Fermi level, in the limit of few defects. A defect that moves the Fermi level also moves all the peaks together, which isn't counted. A charged defect's own potential is counted, with no screening by free carriers or by a nearby defect of the other sign. The initial-state part is from the Kohn–Sham core level in the ground state, and the screening part is the rest, which is negative where the electrons screen the hole better than at the reference. The final state is the one that an SCF with a closed shell reached, and there are no satellites, widths or intensities. Few atoms lie beside a dilute defect, so a shift doesn't show that its peak could be seen. A small v is a vacancy.", "lab_check": "This method missed its lab check, whose mark was a mean miss of 25%. On 36 shifts of a host's atom with one or two known bonds changed, r²SCAN's mean miss was 0.63 eV, or 56% of the measured shifts' mean size (59% in HSE06 and 52% in PBEsol). Of the 34 that were measured at 0.3 eV or more, it gave 33 the right sign and 1 almost no shift, but it gave the smaller shift of Si–H in silicon the wrong sign. All are lines of O, C, Si, Ge or As, so no metal's line was checked, and none was measured at a lone defect in a bulk crystal. They are of the same bond at a surface, at an interface or in a film, where its strain, screening and charge differ. Our shift was too large in 13 of the 14 where our defect was charged (mostly O–H), and too small in 15 of the 22 where it was neutral. On 6 shifts between two forms of a guest, mostly in heavily doped or implanted samples, r²SCAN's mean miss was 2.55 eV (89%), with every sign right. Most of that miss is from two shifts in SiO₂ between forms of opposite charge, which it made about 2.5 times too large.", "known_error": "In our tests in r²SCAN, a cell about twice as large moved 35 shifts at 16 charged defects by a mean 0.02 eV (1.5% of their mean size) and at most 0.08, and 12 shifts at 6 neutral ones by a mean 0.04 eV (6%) and at most 0.15, at a deep defect in silicon. A cutoff of 600 eV with harder PAW files for the light elements moved 20 shifts by a mean 0.01 eV (0.7%). Like atoms' core levels in the perfect cells differ by up to 0.04 eV, and mostly by under 0.01, so a shift of under 0.1 eV means little. Searching 61 defects again, with three times the random moves, found a lower state at 7 of their 183 stable charges (4%).", "notes": ["In our test on one pair of gas molecules, the frozen core of this PAW file for B made the B 1s shift 7% larger than all-electron ΔSCF's in PySCF."], "lines": [{"line": "B 1s", "atom": "B1", "which": "the defect's own B", "neighbours_in_r²SCAN": "2 O at 1.38 Å and 1 Ga at 1.91 Å", "Bader_charge_in_r²SCAN_e": 1.59, "against": "the line of B_Mg(+1) in the same crystal", "shift_eV": {"r²SCAN": -2.82, "HSE06": -2.85, "PBEsol": -2.54}, "agreement_between_methods": "The three methods agree on the sign. They span 0.31 eV, or 11% of their mean size.", "parts_in_r²SCAN_eV": {"initial_state": -2.06, "screening": -0.76}, "alignment_and_images_included_in_r²SCAN_eV": -0.31, "reference_sites_in_r²SCAN": [{"neighbours": "3 O at 1.41 Å and 3 Mg at 2.44 Å", "Bader_charge_e": 2.36}]}, {"line": "Ga 2p", "atom": "Ga2", "which": "the defect's own Ga", "neighbours_in_r²SCAN": "4 O at 1.87 to 2.42 Å and 1 B at 1.91 Å", "Bader_charge_in_r²SCAN_e": 1.21, "against": "the line of Ga_Mg(+1) in the same crystal", "shift_eV": {"r²SCAN": -0.96, "HSE06": -0.99, "PBEsol": -0.9}, "agreement_between_methods": "The three methods agree on the sign. They span 0.09 eV, or 9% of their mean size.", "parts_in_r²SCAN_eV": {"initial_state": -0.51, "screening": -0.45}, "alignment_and_images_included_in_r²SCAN_eV": -0.36, "reference_sites_in_r²SCAN": [{"neighbours": "6 O at 2.03 Å", "Bader_charge_e": 1.91}]}, {"line": "O 1s", "atom": "O4", "which": "the O whose bonds the defect changes most, or one of several such, which is on or near a site of its own, 1.4 Å from the nearest part of the defect", "neighbours_in_r²SCAN": "1 B at 1.38 Å and 3 Mg at 2.02 to 2.25 Å", "Bader_charge_in_r²SCAN_e": -1.65, "against": "the line of O in the perfect crystal", "shift_eV": {"r²SCAN": 1.01, "HSE06": 1.02, "PBEsol": 0.98}, "agreement_between_methods": "The three methods agree on the sign. They span 0.04 eV, or 4% of their mean size.", "parts_in_r²SCAN_eV": {"initial_state": 1.17, "screening": -0.16}, "alignment_and_images_included_in_r²SCAN_eV": 0.03, "reference_sites_in_r²SCAN": [{"neighbours": "6 Mg at 2.10 Å", "Bader_charge_e": -1.67}]}], "structure_in_r²SCAN": {"shape": "One B lies between the sites, with 2 O at 1.38 Å and 1 Ga at 1.91 Å. One Ga lies 0.47 Å from a 6-fold site of Mg, with 4 O at 1.87 to 2.42 Å and 1 B at 1.91 Å. A 6-fold site of Mg is empty, 1.51 Å from the B and 3.42 Å from the Ga. Those two atoms are 1.91 Å apart.", "largest_force_eV_per_Å": 0.03, "triplet_above_the_closed_shell_at_this_structure_and_k_point_eV": 3.23, "nearest_and_most_shifted_atoms": {"columns": "atom, x, y and z (Å from the defect's middle), Bader charge (e), and initial-state shift (eV; B 1s, Ga 2p, Mg 2p and O 1s) from its own site in the perfect crystal, or for one of the defect's own atoms from its reference", "rows": ["B1 -0.092 0.057 -0.094 +1.59 -2.06", "Ga2 1.256 -0.097 1.256 +1.21 -0.51", "O3 0.550 0.073 -1.315 -1.65 +1.16", "O4 -1.316 0.072 0.546 -1.65 +1.17", "O5 0.990 0.020 3.106 -1.56 +1.27", "O6 3.107 0.019 0.994 -1.56 +1.28", "O7 1.011 -2.198 1.010 -1.60 +0.38", "O8 -1.137 -2.238 -1.140 -1.64 -0.71", "O9 -1.199 0.040 -3.445 -1.64 -1.07", "O10 -3.449 0.040 -1.202 -1.64 -1.08", "O11 -1.150 2.333 -1.155 -1.64 -0.83", "O12 0.964 2.290 0.965 -1.62 -0.08", "Mg13 -1.167 2.238 0.878 +1.67 +0.12", "Mg14 0.880 2.240 -1.169 +1.67 +0.11", "Mg15 -1.178 -2.149 0.883 +1.68 +0.29", "Mg16 0.886 -2.151 -1.180 +1.68 +0.29"]}, "references": {"B_Mg(+1)": "One B lies 0.91 Å from a 6-fold site of Mg, with 3 O at 1.41 Å and 3 Mg at 2.44 Å.", "Ga_Mg(+1)": "One Ga lies on a 6-fold site of Mg, with 6 O at 2.03 Å."}, "primitive_cell_Å": ["2.1019 -2.1019 0.0000", "-2.1019 0.0000 -2.1019", "2.1019 2.1019 0.0000"], "supercell_matrix": [[1, 4, 5], [-1, -2, 3], [3, -2, -1]], "nearest_image_Å": 12.6}, "run_times": ["r²SCAN relaxation in VASP, with core levels and a triplet's single point, 3 runs (160 atoms): 457 to 660 s each on 16 vCPUs (AMD EPYC, Intel Xeon).", "r²SCAN relaxation of the perfect cell in VASP, with core levels (160 atoms): 172 s on 16 vCPUs (AMD EPYC).", "r²SCAN single point in VASP, and its Bader charges in critic2, 4 runs (160 atoms): 252 to 408 s each on 16 vCPUs (AMD EPYC, Intel Xeon).", "r²SCAN single points without a core hole and with each, in VASP, from a semilocal warm-up, 4 runs (160 atoms): 284 to 922 s each on 16 vCPUs (AMD EPYC).", "HSE06 single point without a core hole, in VASP, from a semilocal warm-up, 4 runs (160 atoms): 677 to 890 s each on 16 vCPUs (AMD EPYC).", "HSE06 single point with a core hole, in VASP, from a semilocal warm-up, 6 runs (160 atoms): 479 to 836 s each on 16 vCPUs (AMD EPYC, Intel Xeon).", "PBEsol single points without a core hole and with each, in VASP, from a semilocal warm-up, 4 runs (160 atoms): 115 to 313 s each on 16 vCPUs (AMD EPYC, Intel Xeon).", "PBEsol single point without a core hole, in VASP, from a semilocal warm-up (160 atoms): 72 s on 16 vCPUs (AMD EPYC)."]}